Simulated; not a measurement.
{"formula": "SnGe2Si", "space_group": "I-42d", "property": "vacancy", "of": {"defect": "Ge vacancy", "charge": 0}, "method": {"name": "r²SCAN supercell, relaxed in a fixed cell", "program": "dft", "known_error": "In 25 pure metals the vacancy's energy was 0.3 eV from the measured one on average and up to 1.1 eV off, and five vacancies other than O's in compounds with a gap were 0.2 to 1.1 eV too low; no alloy or metallic compound was checked, and of magnetic compounds only two oxides, whose O vacancies were 0.3 and 0.9 eV too high."}, "notes": ["It is in a supercell of 64 atoms that repeats every 11.7 Å.", "Only the neutral defect was calculated, though in a crystal with a gap a charged one may cost less.", "The values leave out spin–orbit coupling."], "caution": "Some of these results are doubtful; see the notes after them.", "values": {"formation_energy_with_its_atom_put_in_its_element_eV": 2.98, "the_same_with_no_atom_moved_eV": 3.51, "element_as": "Ge (space group Fd-3m)", "change_of_net_moment_muB": 0.0}, "structure": {"cell": {"a": 5.837, "c": 11.575}, "sites": [["Sn", "4a", 0, 0, 0], ["Ge", "8d", 0.2837, 0.25, 0.125], ["Si", "4b", 0, 0, 0.5]], "relaxed_in": "r²SCAN", "starting_structure": "a calculated one from the Alexandria database"}, "ground_state": {"method": "r²SCAN", "program": "dft", "energy_above_hull_meV_per_atom": 38, "magnetic_order": "none"}, "notes_on_the_results": {"notes": ["The energy with no atom moved is rough, since it adds the gain by relaxing as found on the relaxation's coarser k-points.", "Relaxing moves the nearest atoms: 2 Si by 0.14 Å inwards; 2 Sn by 0.46 Å inwards. The distances that shorten by 0.4 Å or more, to under 3.6 Å, are 1 Sn–Sn from 4.11 to 3.23 Å and 2 Si–Sn from 4.11 to 3.54 Å.", "The crystal's gap in r²SCAN is 0.67 eV, and the vacancy leaves 4.0 empty states in it, about 0.2 eV above the valence band (from −0.4 to 0.5 eV in this cell). Its filled levels lie in the valence band or near it, so any electrons that it frees lie that low, which doesn't rule out a deep donor.", "The final run's finer k-points raised the vacancy's energy by 0.24 eV, which is included. A learned potential (PET-OMat) gave DFT its first guess, and found no other low minimum by pushing the atoms around this vacancy. From the undistorted crystal, DFT reached the same energy.", "The crystal lies above a mixture that has elemental Ge, so Ge's chemical potential in it may be above the element's, which would raise the energy by as much.", "The remaining notes are on the crystal's structure and ground state.", "At its size, the gap in r²SCAN is typically 20 to 40% too narrow, by our tests, and can be under half the real one."]}, "run_times": {"this_property": ["The learned potential PET-OMat, relaxations of a supercell with a vacancy (63 atoms, 1 defect position): 27 s on 16 vCPUs (AMD EPYC).", "r²SCAN relaxation in a fixed cell, 3 runs (9 k-points): from 51 s (64 atoms, 4 steps) to 82 s (63 atoms, 6 steps) on 16 vCPUs (Intel Xeon), summing to 3.1 min.", "r²SCAN single point, 6 runs (63 atoms): from 39 s (9 k-points) to 2.8 min (9 k-points, spin-polarised) on 16 vCPUs (Intel Xeon), summing to 11 min.", "r²SCAN single point, 2 runs (8 atoms): 10 s (72 k-points) and 12 s (256 k-points) on 4 vCPUs.", "Together these used 3.9 vCPU-hours.", "Its runs, timed or not, include those on the perfect crystal, but not any shared ones behind its element's energy."]}}